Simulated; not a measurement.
{"formula": "Cu2MnSnSe4", "space_group": "I-42m", "property": "lattice thermal conductivity", "of": {"temperature_K": 300}, "method": {"name": "the phonons' Boltzmann equation with three-phonon, four-phonon and isotope scattering but none by spins, and wave-like tunnelling between branches, on forces from r²SCAN", "program": "The DFT code, phono3py 4.13 and FourPhonon 1.3, with our own scripts for the force constants", "known_error": "In our test of r²SCAN near 300 K on 44 crystals that are bonded in three dimensions, it lay typically 13% above single crystals' measured values and 50% above polycrystals', and one in ten was off by a factor of 2. None of those was a metal or a magnet, or held hydrogen."}, "notes": ["The crystal is taken as perfectly ordered, and any mixing of its elements on one kind of site, as in a solid solution, would usually lower the conductivity, and greatly if their masses differ widely.", "The conductivity is a mean over directions, for the perfect lattice as it is at 0 K, whether or not that survives to this temperature.", "The force constants were fitted to the forces in 68 randomly displaced supercells, without the long-range forces of Born charges, for which the crystal's gap in r²SCAN is too narrow.", "The strongest bonds set the cubic forces' share, which says little of a loosely held atom.", "The carriers' medians are weighted by the heat that each mode carries, and that of the free path needn't be the product of the other two. These medians follow whichever modes still carry the heat, so more scattering can raise them.", "Branches are counted from the lowest at each wavevector.", "The phonons' mesh has 1,210 wavevectors, and a listed mode's share of the heat is that of all its equivalent wavevectors together. The modes nearest Γ also stand for the longer waves that the mesh misses, so their shares, and those of the lowest frequencies, depend on the mesh. The four-phonon rates are sampled at random, so the lifetime and share of a mode that is scattered mostly that way can be far off.", "Tunnelling between branches is in the conductivity, and is left out of the shares of the heat and of the medians.", "The grains' walls are taken to scatter every phonon. The values by axis within one grain have the bulk crystal's tunnelling.", "The heat capacity and the diffusivity too are the vibrations' alone.", "Wavevectors q are in the reciprocal axes of the conventional cell.", "The values leave out spin–orbit coupling.", "The remaining notes are on the crystal's structure and ground state.", "r²SCAN can choose the wrong magnetic order, or give one to a crystal that really has none."], "caution": "The crystal's structure or ground state is in some doubt; see the notes after the results.", "values": {"conductivity_W_per_m_K": 4.8, "conductivity_by_axis_W_per_m_K": {"a": 4.8, "b": 4.8, "c": 4.7}, "isotopically_pure_conductivity_W_per_m_K": 4.8, "conductivity_in_100_nm_grains_W_per_m_K": 2.2, "conductivity_by_axis_within_one_100_nm_grain_W_per_m_K": {"a": 2.3, "b": 2.3, "c": 2.0}, "frequency_below_which_heat_is_carried_in_100_nm_grains_cm-1": {"50%": 40, "90%": 92}, "percent_of_heat_by_the_lowest_three_branches_in_100_nm_grains": 66, "lattice_thermal_diffusivity_mm2_per_s": 2.9, "isochoric_heat_capacity_MJ_per_m3_K": 1.67, "heat_carriers": {"median_free_path_nm": 150, "median_speed_km_per_s": 2.1, "median_lifetime_ps": 69, "percent_of_heat_capacity_that_carries_half_the_heat": 0.42}, "frequency_below_which_heat_is_carried_cm-1": {"50%": 26, "90%": 70}, "percent_of_heat_by_frequency_cm-1": {"0 to 20": 32, "20 to 30": 23, "30 to 40": 20, "40 to 50": 7, "50 to 60": 4, "60 to 70": 4, "70 to 80": 3, "80 to 90": 2, "90 to 100": 3, "over 100": 3}, "percent_of_heat_by_branch": {"1": 32, "2": 31, "3": 21, "4": 1, "5": 2, "6": 3, "7 to 24": 11}, "modes_that_carry_the_most_heat": [{"branch": 3, "at": "q = (1/11, 0, 0)", "equivalent_wavevectors": 4, "frequency_cm-1": 20, "speed_km_per_s": 3.7, "lifetime_ps": 140, "percent_of_heat": 5.3}, {"branch": 2, "at": "q = (1/11, 0, 1/5)", "equivalent_wavevectors": 8, "frequency_cm-1": 18, "speed_km_per_s": 2.3, "lifetime_ps": 170, "percent_of_heat": 4.4}, {"branch": 2, "at": "q = (1/11, 0, 0)", "equivalent_wavevectors": 4, "frequency_cm-1": 13, "speed_km_per_s": 2.4, "lifetime_ps": 280, "percent_of_heat": 4.3}, {"branch": 1, "at": "q = (1/11, 0, 0)", "equivalent_wavevectors": 4, "frequency_cm-1": 12, "speed_km_per_s": 2.3, "lifetime_ps": 270, "percent_of_heat": 3.7}, {"branch": 3, "at": "q = (0, 0, 1/5)", "equivalent_wavevectors": 2, "frequency_cm-1": 22, "speed_km_per_s": 3.8, "lifetime_ps": 170, "percent_of_heat": 3.7}, {"branch": 3, "at": "q = (1/11, 0, 1/5)", "equivalent_wavevectors": 8, "frequency_cm-1": 32, "speed_km_per_s": 3.9, "lifetime_ps": 46, "percent_of_heat": 3.4}, {"branch": 1, "at": "q = (1/11, 0, 1/5)", "equivalent_wavevectors": 8, "frequency_cm-1": 12, "speed_km_per_s": 1.6, "lifetime_ps": 270, "percent_of_heat": 3.3}, {"branch": 2, "at": "q = (1/11, 1/11, 1/5)", "equivalent_wavevectors": 8, "frequency_cm-1": 17, "speed_km_per_s": 1.8, "lifetime_ps": 190, "percent_of_heat": 2.6}], "heat_capacity_weighted_anharmonic_linewidth_percent_of_frequency": 3.2, "cubic_forces_at_classical_thermal_displacements_percent_of_harmonic": 23, "four_phonon_percent_of_heat_carrying_phonons_scattering": 18, "tunnelling_percent_of_conductivity": 2}, "structure": {"cell": {"a": 5.764, "c": 11.408}, "sites": [["Cu", "4d", 0, 0.5, 0.25], ["Mn", "2a", 0, 0, 0], ["Sn", "2b", 0, 0, 0.5], ["Se", "8i", 0.2468, 0.2468, 0.1362]], "relaxed_in": "r²SCAN", "starting_structure": "a calculated one from the Materials Project"}, "ground_state": {"method": "r²SCAN", "program": "dft", "energy_above_hull_meV_per_atom": 12, "magnetic_order": "antiferromagnetic"}, "notes_on_the_results": {"notes": ["The forces are those of the antiferromagnetic state that was calculated, at 0 K. Its spins then have less symmetry than the crystal, so the fit averages the force constants over their domains, and misses the harmonic forces by 1.0%. Heat that the spins carry is left out, and so is their scattering of phonons. That scattering would lower the lattice's part, above all where the spins are disordered. In our test at 300 K, MnF₂, MnO and MnTe, and NiO and Fe₂O₃ with a U, came out at 0.7 to 1.4 times their measured conductivities, but Cr₂O₃ at 3.4 times.", "The conductivity would be 22% higher without four-phonon scattering, and 1% lower in the relaxation-time approximation.", "Our own correction for the longest sound waves, which phono3py's mesh samples poorly, gives 16% of the conductivity.", "Tunnelling isn't calculated again for the mean values without four-phonon scattering, with one isotope of each element and in grains, but is held at 0.11 W/(m K).", "By the fitted force constants, the lowest optical mode at Γ is 55 cm⁻¹, moving the atoms mostly perpendicular to c, with 40% of its kinetic energy on Se, 33% on Cu, 14% on Mn and 13% on Sn; and the lowest mode of the waves that double the cell, at q = (1/2, 1/2, 0), is 41 cm⁻¹, moving the atoms mostly perpendicular to c, with 53% of its kinetic energy on Cu and 47% on Se.", "A separate calculation of its harmonic spectrum, by frozen waves, found no imaginary mode at its own wavevectors.", "The remaining notes are on the crystal's structure and ground state.", "The ground state's band edges weren't searched for again with spin–orbit coupling, so its gap with that may be too wide.", "Calculated moments can open a gap as narrow as this crystal's in one that is really a metal, as r²SCAN's do in TaSe₂, though a real gap may also be wider."]}, "run_times": {"this_property": ["Drawing of randomly displaced supercells: 1 s on 4 vCPUs (Intel Xeon).", "r²SCAN single point, 72 runs (spin-polarised): from 81 s (80 atoms, 2×2×2 k-mesh) to 12 min (80 atoms, 18 k-points) on 16 vCPUs (AMD EPYC), summing to 3.6 h.", "phono3py and FourPhonon, phonon Boltzmann transport with three-phonon scattering and randomly sampled four-phonon processes, after a fit of force constants to given forces (8 atoms, 1,210 three-phonon q-points): 4.0 min on 16 vCPUs (AMD EPYC).", "Together these used 58 vCPU-hours."]}}